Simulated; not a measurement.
{"formula": "Ag2MgCl6", "space_group": "P2_1/c", "property": "magnetic ground state among collinear orders", "method": {"name": "r²SCAN+rVV10", "program": "dft", "known_error": "On insulators without a U in our tests, it told rightly whether a magnet has a net moment or is an antiferromagnet in 124 of 135, missed measured ordered moments by 0.4 μB on average, and gave an order to 9 of 22 that really have none. Its competing phases and elements may have used any of our builds. Put on one zero, their energies agreed within 0.13 meV per atom in nine of ten, but about one magnetic run in fifty ended in another state."}, "notes": ["The moments are spins alone, and a site's is that within a sphere whose radius is about 0.4 of its atom's shortest bond.", "A label such as Cl1 counts that element's sites, in the structure's order."], "caution": "Some of these results are doubtful; see the notes after them.", "values": {"magnetic_order": "antiferromagnetic", "kind_of_order_is_decided_in_this_method": true, "net_moment_μB_per_formula_unit": 0.0, "site_moments_μB": {"Ag": [0.26, -0.26], "Cl1": [0.1, -0.1], "Cl2": [0.09, -0.09]}, "list_of_orders": [{"order": "the ground state's order (spins opposed in none of the Ag–Ag pairs at 3.86 Å, all at 4.57 Å and none at 4.74 Å)", "energy_meV_per_magnetic_atom": -16.5}, {"order": "spins opposed in all of the Ag–Ag pairs at 3.86 Å, all at 4.57 Å and none at 4.74 Å", "energy_meV_per_magnetic_atom": -9.6}, {"order": "spins opposed in all of the Ag–Ag pairs at 3.86 Å, all at 4.57 Å and all at 4.74 Å", "energy_meV_per_magnetic_atom": -8.4}, {"order": "no moments", "energy_meV_per_magnetic_atom": 0}]}, "structure": {"cell": {"a": 6.336, "b": 5.877, "c": 12.303, "beta": 115.27}, "sites": [["Ag", "4e", 0.3257, 0.0113, 0.8267], ["Mg", "2a", 0, 0, 0], ["Cl", "4e", 0.0285, 0.252, 0.3483], ["Cl", "4e", 0.2961, 0.7395, 0.4822], ["Cl", "4e", 0.35, 0.2267, 0.1725]], "relaxed_in": "r²SCAN+rVV10", "starting_structure": "a calculated one from the Alexandria database"}, "ground_state": {"method": "r²SCAN+rVV10", "program": "dft", "energy_above_hull_meV_per_atom": 26}, "notes_on_the_results": {"notes": ["By their coarse meshes of k-points, the list's energies can be several meV off.", "Spins are parallel out to 3.88 Å, and opposed in all of the Ag–Ag pairs at 4.54 Å and in none at 4.75 Å. The spins form (1 0 −2) layers 1.8 to 3.5 Å apart, two up and two down.", "This is the lowest state found from 14 collinear starts. The list's distances and energies, per Ag, are from rougher runs with fewer k-points, on the structure relaxed from parallel spins. With the two compared states relaxed and with the full k-points, this state lies 19.4 meV per Ag below the state without moments. In the list, the state at 0 is a metal.", "In r²SCAN+rVV10, a gap as narrow as this crystal's is often half the real one, or less."]}}